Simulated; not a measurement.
{"fragment": "CH2CH2I", "formula": "C2H4I", "covered_by": "PhEt*, 3 in the cell, or 1.7 a nm²", "abbreviations": {"PhEt": "ethylbenzene, C8H10"}, "face": "Mo(110)", "about": "Part of a network of reactions for the thermal atomic layer deposition of Mo on itself. The slab was cut from the crystal at rev-vdW-DF2's lattice (a = 3.149 Å), and is 6.7 Å thick, with its lowest 50% of atoms held. In rev-vdW-DF2's tests of this slab with Cl, CO and an adatom, a finer k-mesh than the energies' moved an energy of adsorption by up to 0.03 eV (1.5%), a wider cell (where the site was the same) by 0.02 eV (0.8%), and more held layers by 0.02 eV (0.9%), where the percentages are of those energies' mean size. ", "method": "Plane-wave PAW DFT in our DFT code. rev-vdW-DF2 made the structures and vibrations, from starts that learned potentials proposed, and r²SCAN+rVV10, optB88-vdW and RPBE are single points on those structures. optB88-vdW is close kin to rev-vdW-DF2, so their agreement shows little. RPBE has no dispersion, so it binds large fragments too weakly, to the slab and to each other. A star marks what is adsorbed. Energies are electronic, with no zero-point energy unless they say so. PET-MAD ran with D3 dispersion. The slab is Mo100, with its lowest 50 atoms held, in a cell of 1.75 nm² by 25 Å, with a dipole correction. Its k-mesh is 2×2 shifted for structures and 3×3 for energies, which are extrapolated from a Gaussian smearing of 0.2 eV. Each energy had a search for lower electronic states. rev-vdW-DF2's also tested for a magnet, and the other methods have spin only where it found one. In a bond or a structure the slab's atoms are marked (s) and the layer's (l), and z is from the slab's highest atom under the layer alone. Atoms count as bonded within 1.22 times the sum of their covalent radii plus 0.1 Å, and hollows of different stacking aren't told apart. The layer's copies are spectators, and whatever the equation names is added to them. Every structure has that same count, which stay whole on the slab but are arranged anew, and its energy is taken against the layer alone, as its own search arranged it, which needn't be the lowest way. What is added can squeeze the spectators into the rest of a small cell, which can cost more than on a wide face at this coverage. Only a metal atom that is added, bare or in a complex, may bond to spectators, and not if one of its ligands is their like. Any other bond to one counts as another species, and so as another step. Whether such a layer would form, or last at a process's temperature, isn't tested here.", "the_layer_alone_in_rev-vdW-DF2": {"copies_by_their_bonds": {"C to 1 Mo (×3); C to 2 Mo (×2); C to 3 Mo": 3}}, "known_errors": ["Against 9 binding energies of H, O and small molecules on Ru, Rh and Ir, derived from measurements, the mean absolute error was 0.33 eV (29% of the mean size) in rev-vdW-DF2, 0.49 (43%) in r²SCAN+rVV10, 0.33 (29%) in optB88-vdW and 0.29 (25%) in RPBE. In rev-vdW-DF2, all of them were too strong. RPBE's error is mostly that of NH₃ and two alkanes, which it binds too weakly or not at all. In rev-vdW-DF2, 7 differences between them of over 0.2 eV (0.61 on average) were 25% off, and 100% had the right sign. So rev-vdW-DF2 missed our pass mark (0.2 eV and 25%, with differences under 50% off and 85% right in sign). Trends between faces are barely tested. No measured case had a halogen, a precursor or a large ligand, or was on Mo or a compound.", "That check is of clean faces. Among spectators only two values were checked, water's binding among O on Ru and CO's barrier to burning among O on Rh (with 0.44 of a layer, against the measured 0.5), and the mean absolute error was 0.18 eV (20% of the mean size) in rev-vdW-DF2, 0.33 (37%) in r²SCAN+rVV10, 0.18 (21%) in optB88-vdW and 0.27 (30%) in RPBE. These are too few for a pass.", "A lower arrangement may exist. A fragment that is no step's reactant has seldom had such a start.", "Of 161 random states and tops on covered faces, a search twice as long from another seed found one lower by over 0.1 eV for 29 (18%), by 1.12 eV at most, and only a higher one for 25. It found one for 1 of the 2 that had none.", "In 14 random cases with no spin in the narrower cells, VASP's r²SCAN+rVV10 gave the saddles' heights over their two ends within 0.008 eV of this program's on average (1.0% of their mean size), and 0.04 eV at worst."], "search": "The learned potential PET-MAD relaxed 73 starts, and then 64 changes to the lowest. Some were set aside, as it broke up (30 starts). Another learned potential relaxed the lowest again. DFT relaxed 4 of the proposed structures.", "run_times": ["a search for a fragment's layers with the learned potential PET-MAD (226 atoms): 3,383 s on 16 vCPUs (AMD EPYC).", "anneals by molecular dynamics, and relaxations with a learned potential, and not DFT (154 atoms): 136 s on one shared H100.", "relaxations with a learned potential, and not DFT, 2 runs (154 to 161 atoms): 2 to 3 s each on one shared H100.", "rev-vdW-DF2 relaxation of a slab in our DFT code, 8 runs (154 to 161 atoms): 256 to 2,115 s each on 16 vCPUs (AMD EPYC, Intel Xeon).", "a run of our DFT code that needed more memory (154 atoms): 186 s on 16 vCPUs (AMD EPYC).", "rev-vdW-DF2 single point on a slab in our DFT code, with a search for lower electronic states (154 atoms): 259 s on 32 vCPUs (AMD EPYC).", "a search for a fragment's poses with the learned potential PET-MAD (107 atoms): 635 s on 16 vCPUs (AMD EPYC).", "a search for a fragment's poses among spectators with the learned potential PET-MAD (161 atoms): 876 s on 16 vCPUs (AMD EPYC).", "rev-vdW-DF2 single point on a slab in our DFT code, with a search for lower electronic states, 2 runs (154 atoms): 61 to 548 s each on 16 vCPUs (AMD EPYC).", "r²SCAN+rVV10 single point on a slab in our DFT code, with a search for lower electronic states (154 atoms): 332 s on 16 vCPUs (AMD EPYC).", "optB88-vdW single point on a slab in our DFT code, with a search for lower electronic states (154 atoms): 117 s on 16 vCPUs (AMD EPYC).", "RPBE single point on a slab in our DFT code, with a search for lower electronic states (154 atoms): 88 s on 16 vCPUs (AMD EPYC)."]}